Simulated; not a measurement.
{"formula": "AlNbO4", "space_group": "C2/m", "property": "point defect", "of": {"defect": "Ti on Nb's site"}, "method": {"name": "HSE06 supercell at one k-point, with the atoms held where r²SCAN left them after a search in PBEsol, and corrected for its size", "program": "VASP 6.6.1, with our DFT code for the band gap and the permittivities, and pydefect 0.10.1 for the correction", "known_error": "Only two deep acceptors' levels were checked, which were 0.06 and 0.13 eV deeper than measured."}, "notes": ["Charges from +3 to −1 were calculated, in a supercell of 96 atoms whose images lie 9.9 Å apart. There, at one mean-value k-point, away from Γ, VASP relaxed 13 defect structures with PBEsol, and then, with r²SCAN, the best at each charge that the defect held. A relaxation stops, often at its first step in the second functional, once it is predicted to gain under 4 meV more in the first or 8 meV in the second, and that gain is counted. One that runs out of steps may have up to 50 meV left. The size correction (after Kumagai and Oba) uses a static permittivity of 9.6 to 15.5 by axis.", "The remaining notes are on the crystal's structure and ground state.", "In a wide-gap oxide of Ti, V, Nb, Ta, Mo or W, the gap in r²SCAN is typically 0 to 15% below the measured edge of absorption, by our tests."], "caution": "Some of these results are doubtful; see the notes after them.", "structure": {"cell": {"a": 12.135, "b": 3.766, "c": 6.482, "beta": 107.77}, "sites": [["Al", "4i", 0.2021, 0, 0.3235], ["Nb", "4i", 0.1047, 0, 0.7369], ["O", "4i", 0.0572, 0, 0.3624], ["O", "4i", 0.1409, 0, 0.0265], ["O", "4i", 0.2631, 0, 0.6418], ["O", "4i", 0.3575, 0, 0.2964]], "relaxed_in": "r²SCAN", "starting_structure": "a calculated one from the Materials Project"}, "values": {"stable_charges": null, "transition_levels": null}, "ground_state": {"method": "r²SCAN", "program": "our DFT code", "energy_above_hull_meV_per_atom": 0, "magnetic_order": "none"}, "notes_on_the_results": {"notes": ["VASP then ran HSE06 on five of the defect's structures and on the perfect cell, with the atoms held. Those are the states that were stable in r²SCAN or might become so, and the hybrid hasn't tested any other charge. The valence-band top is the perfect cell's highest level, moved by r²SCAN's step from its k-point to the true top, and the gap of 5.1 eV is HSE06's by our DFT code.", "Its levels in HSE06 aren't settled, since not every run finished soundly.", "Counting from the valence-band top, the study from r²SCAN's energies, in the same gap, has (+2/0) at 1.00 eV; (0/−1) at 1.37 eV. Not all of that study's levels are settled.", "These further numbers aren't settled. By HSE06's own states, at +2, +1, 0 and −1, (+2/0) lies 1.13 eV above the valence-band top, and (0/−1) lies 1.34 eV above the valence-band top."]}, "run_times": {"this_property": ["Our DFT code, r²SCAN single point (12 atoms, 72 k-points): 6 s on 4 vCPUs (AMD EPYC).", "Our DFT code, HSE06 single point with band energies (12 atoms, 36 k-points, bands at 6 k-points): 28 s on 16 vCPUs (AMD EPYC).", "Our DFT code, r²SCAN single point with band energies (12 atoms, 128 k-points, bands at 4 k-points): 8 s on 4 vCPUs (AMD EPYC).", "Our DFT code, r²SCAN DFPT Γ-point phonons, permittivity and Born charges with their ground state (12 atoms, 72 k-points, further k-points of its own for the field's response): 14 s on 16 vCPUs (AMD EPYC).", "pydefect, finite-size charge corrections, 17 runs: 2 to 3 s each on 4 vCPUs, summing to 36 s.", "Its runs, timed or not, include those on the perfect crystal, and the semilocal search for the defect's structures."]}}